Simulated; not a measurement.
{"formula": "Zr2Pt2GaBi", "space_group": "I-42d", "property": "surface energy and band edges", "of": {"face": "(0 0 1)", "terminations": ["2 Pt, with Zr2GaBi at 1.58 Å beneath it as cut", "Zr2GaBi, with 2 Pt at 1.58 Å beneath it as cut"]}, "method": {"name": "r²SCAN on a slab, with HSE06 for the band edges that are marked so", "program": "dft", "known_error": "In our tests on ten faces, ionisation energies were on average 0.4 eV off in HSE06 and 0.8 in r²SCAN, and up to 1.1 and 1.7 too low (MgO), and seven faces' affinities 0.3 and 0.4 eV off on average, and up to 0.9 and 1.2; the surface energy is untested."}, "notes": ["The band edges given are the crystal's own.", "The surface stress is rough: in our test on one face of a metal, it went from 0.8 to 1.9 N/m with the mesh and the thickness.", "The slab's two sides differ, so its energy and stress are their means, and any pair of numbers is in the order of the terminations.", "The slab is bare and stoichiometric. A learned potential (PET-OMat) chose its cut and starting positions, from which r²SCAN relaxed it, with its middle held. A reconstruction may have been missed.", "The remaining notes are on the crystal's structure and ground state.", "In an intermetallic compound, boride, carbide or silicide of a transition metal, the gap in r²SCAN can be too wide as well as too narrow.", "With spin–orbit coupling a gap in r²SCAN is usually too narrow, so it needn't be nearer the real one than the gap without."], "caution": "Some of these results are doubtful; see the notes after them.", "values": {"mean_surface_energy_J_per_m2": 1.9, "ionisation_energy_eV": [4.91, 4.24], "electron_affinity_eV": [3.83, 3.16], "ionisation_energy_hse06_eV": [4.94, 4.38], "electron_affinity_hse06_eV": [3.69, 3.13], "work_function_eV": [4.2, 3.53], "mean_tensile_surface_stress_averaged_over_directions_N_per_m": 2.0, "outer_atoms_move_out_from_slab_middle_A": [{"Pt": -0.23}, {"Zr": -0.1, "Bi": 0.27, "Ga": -0.02}]}, "structure": {"cell": {"a": 6.359, "c": 12.672}, "sites": [["Zr", "8c", 0, 0, 0.2442], ["Pt", "8d", 0.2343, 0.25, 0.125], ["Ga", "4a", 0, 0, 0], ["Bi", "4b", 0, 0, 0.5]], "relaxed_in": "r²SCAN", "starting_structure": "a calculated one from the Open Quantum Materials Database", "slab": {"atoms": 36, "thickness_A": 19.0, "surface_cell": {"a": 6.36, "b": 6.36, "gamma": 90.0}}}, "ground_state": {"method": "r²SCAN", "program": "dft", "energy_above_hull_meV_per_atom": 0, "magnetic_order": "none"}, "notes_on_the_results": {"notes": ["The slab has no gap, because its faces have states of their own or charge passes between them. Moments or a larger reconstruction could open a gap and lower the energy.", "HSE06 was run on a mesh that is coarse for a slab with no gap, so its band edges are less sure.", "The cut breaks 9.9 Zr–Pt (2.65 to 2.85 Å), 4.9 Pt–Bi (2.81 Å), 4.9 Pt–Ga (2.69 Å), 4.9 Zr–Bi (3.24 Å) and 4.9 Zr–Ga (3.09 Å) bonds per nm², for the two new faces together.", "The values leave out spin–orbit coupling, which takes the crystal's gap from 1.08 to 0.94 eV, and can move both band edges.", "Another cut of this face gives 1.81 J/m²."]}, "run_times": {"this_property": ["The learned potential PET-OMat, first guess at the structure, which DFT may not use (12 atoms): 7 s on 4 vCPUs (Intel Xeon).", "The learned potential PET-OMat, screening and relaxations of candidate slabs, 3 runs (at most 128 atoms): from 49 s (1 face) to 5.5 min (12 faces) on 16 vCPUs (AMD EPYC), summing to 7.3 min.", "r²SCAN single point, 19 runs: from 26 s (48 atoms, 6 k-points, cell with vacuum) to 4.1 min (36 atoms, 81 k-points, cell with vacuum) on 16 vCPUs, summing to 26 min.", "r²SCAN single point, 9 runs: from 17 s (12 atoms, 4×4×4 k-mesh) to 1.9 min (24 atoms, 60 k-points) on 4 vCPUs (Intel Xeon), summing to 7.9 min.", "r²SCAN relaxation in a fixed cell, 12 runs (cell with vacuum): from 24 s (24 atoms, 9 k-points, 5 steps) to 6.1 min (60 atoms, 25 k-points, 4 steps) on 16 vCPUs, summing to 17 min.", "HSE06 single point with band energies (12 atoms, 75 k-points, bands at 1 k-point): 47 s on 16 vCPUs (Intel Xeon).", "r²SCAN single point with band energies, 2 runs (12 atoms, bands at 1 k-point): 13 s (32 k-points) and 17 s (75 k-points) on 4 vCPUs (Intel Xeon).", "r²SCAN single point with band energies, 3 runs (cell with vacuum): from 1.7 min (36 atoms, 25 k-points, bands at 16 k-points) to 2.9 min (72 atoms, 10 k-points, bands at 14 k-points) on 16 vCPUs (Intel Xeon), summing to 6.5 min.", "HSE06 single point, 5 runs (cell with vacuum): from 92 s (24 atoms, 9 k-points) to 9.9 min (48 atoms, 6 k-points) on 16 vCPUs (Intel Xeon), summing to 20 min.", "Together these used 21 vCPU-hours.", "These runs were for 5 cuts of its faces together."]}}